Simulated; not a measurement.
{"formula": "CaRh3GeSi", "space_group": "P-6m2", "property": "relaxed structure and formation energy", "method": {"name": "r²SCAN", "program": "dft", "known_error": "On alloys and other crystals with few anions or none in our tests, it missed measured formation enthalpies by 0.05 eV per atom and volumes by 1.5% on average. Its competing phases and elements may have used any of our builds. Put on one zero, their energies agreed within 0.13 meV per atom in nine of ten, but about one magnetic run in fifty ended in another state."}, "notes": ["A learned potential took the relaxation's first steps, and DFT finished it. No distortion of lower symmetry was looked for, except any that an order of spins or orbitals brings, so the crystal may be unstable against one.", "The hull is built from a list of measured and predicted phases of these elements, in the same method. Most of those were relaxed by a learned potential and then loosely by DFT, which in a few left the potential's cell as it was.", "In our tests the cohesive energies of 22 transition metals missed by 0.4 eV per atom on average, and a compound carries its elements' errors in proportion.", "The states at the Fermi level are averaged over about 0.1 eV.", "The formation energy is relative to fcc Ca, fcc Rh, diamond Ge and diamond Si.", "Our list of phases has no other structure of this formula, so none was compared."], "values": {"formation_energy_eV_per_atom": -0.856, "energy_above_hull_meV_per_atom": 27, "cohesive_energy_eV_per_atom": 5.35, "band_gap_eV": 0.0, "states_at_fermi_level_per_eV_per_atom": 0.3, "unenhanced_sommerfeld_coefficient_mJ_per_K2_per_mol_of_atoms": 0.71, "density_g_per_cm3": 7.5, "volume_Å3_per_atom": 16.58, "magnetic_order": "none", "dimensions_of_bonding": 3, "is_polar": false, "nearest_neighbours_Å": {"Rh–Si": 2.41, "Rh–Ge": 2.46, "Ca–Ge": 3.25}, "neighbours": {"Ca": "3 Ge at 3.25 Å, 3 Si at 3.25 Å, 12 Rh at 3.35 Å and 2 Ca at 3.62 Å", "Rh": "2 Si at 2.41 Å, 2 Ge at 2.46 Å, 4 Rh (2 at 2.76 and 2 at 2.87 Å) and 4 Ca at 3.35 Å", "Ge": "6 Rh at 2.46 Å, 3 Si at 3.25 Å and 3 Ca at 3.25 Å", "Si": "6 Rh at 2.41 Å, 3 Ge at 3.25 Å and 3 Ca at 3.25 Å"}, "shortest_distances_of_other_pairs_Å": {"Ge–Ge": 3.62, "Si–Si": 3.62}, "lowest_mixture_of_other_formulas": [{"formula": "Ca5Rh19Si12", "space_group": "P-62m", "share_of_atoms": 0.5, "formation_energy_eV_per_atom": -0.978, "structure_is_by_analogy": true}, {"formula": "Ca4Rh9Ge5", "space_group": "R-3m", "share_of_atoms": 0.207, "formation_energy_eV_per_atom": -0.743, "structure_is_by_analogy": true}, {"formula": "CaRh2Ge2", "space_group": "I4/mmm", "share_of_atoms": 0.172, "formation_energy_eV_per_atom": -0.867, "structure_is_from": "the Materials Project"}, {"formula": "Ca5Rh19Ge12", "space_group": "P-62m", "share_of_atoms": 0.121, "formation_energy_eV_per_atom": -0.751, "structure_is_by_analogy": true}], "energy_above_that_mixture_meV_per_atom": 27}, "structure": {"cell": {"a": 5.633, "c": 3.621}, "sites": [["Ca", "1a", 0, 0, 0], ["Rh", "3k", 0.5034, 0.4966, 0.5], ["Ge", "1c", "1/3", "2/3", 0], ["Si", "1e", "2/3", "1/3", 0]], "relaxed_in": "r²SCAN", "before_relaxation": {"source": "a calculated one from the Open Quantum Materials Database", "space_group": "P-6m2", "cell": {"a": 5.675, "c": 3.662}, "sites": [["Ca", "1a", 0, 0, 0], ["Rh", "3k", 0.5034, 0.4966, 0.5], ["Ge", "1c", "1/3", "2/3", 0], ["Si", "1e", "2/3", "1/3", 0]]}}, "notes_on_the_results": {"notes": ["The relaxed crystal is itself among the listed phases, one from OQMD.", "No lower state came from starting with parallel spins."]}, "run_times": {"relaxation_and_ground_state": ["The learned potential PET-MAD, first guess at the structure, which DFT may not use (6 atoms): 12 s on 4 vCPUs (AMD EPYC).", "r²SCAN single point, 5 runs (6 atoms): from 9 s (490 k-points, light settings) to 18 s (1,134 k-points) on 4 vCPUs (AMD EPYC), summing to 60 s.", "r²SCAN relaxation (6 atoms, 490 k-points, 6 steps): 17 s on 4 vCPUs (AMD EPYC).", "r²SCAN relaxation (6 atoms, 1,134 k-points, 5 steps): 11 s on 16 vCPUs (AMD EPYC).", "r²SCAN single point with band energies (6 atoms, 539 k-points, bands at 190 k-points): 17 s on 4 vCPUs (AMD EPYC).", "Together these used 10 vCPU-minutes."]}}